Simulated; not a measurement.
{"formula": "Sr2TaN3", "space_group": "C2/c", "property": "point defect", "of": {"defect": "Ti on Ta's site"}, "method": {"name": "r²SCAN supercell at one k-point, searched from several starting structures in PBEsol, corrected for its size, and set against HSE06's band edges", "program": "VASP 6.6.1, with our DFT code for the band edges and the permittivity, and pydefect 0.10.1 for the correction", "known_error": "Twenty-four acceptors' levels were 0.26 eV from measured ones on average, and mostly too deep; formation energies were 0.5 eV off for Schottky and Frenkel pairs, nearly all in halides, and a like calculation of neutral oxygen vacancies was 0.8 eV off."}, "notes": ["Charges from +3 to −1 were calculated, in a supercell of 72 atoms whose images lie 10.6 Å apart. There, at one mean-value k-point, away from Γ, VASP relaxed 17 defect structures with PBEsol, and then, with r²SCAN, the best at each charge that the defect held. A relaxation stops, often at its first step in the second functional, once it is predicted to gain under 4 meV more in the first or 8 meV in the second, and that gain is counted. One that runs out of steps may have up to 50 meV left. The size correction (after Kumagai and Oba) uses a static permittivity of 12.4 to 15.8 by axis.", "Where Ti has a partly filled d or f shell, its levels are less sure, since r²SCAN misplaces such a shell.", "The remaining notes are on the crystal's structure and ground state.", "The gap in r²SCAN is typically 20 to 30% too narrow, by our tests."], "caution": "Some of these results are doubtful; see the notes after them.", "values": {"host_band_gap_eV": 3.51, "stable_charges": null, "transition_levels": [{"charges": "+3/+2", "above_valence_band_eV": 0.36, "below_conduction_band_eV": 3.15}, {"charges": "+2/+1", "above_valence_band_eV": null, "below_conduction_band_eV": null}, {"charges": "+1/0", "above_valence_band_eV": null, "below_conduction_band_eV": null}, {"charges": "0/-1", "above_valence_band_eV": 0.75, "below_conduction_band_eV": 2.76}], "formation_energy_with_fermi_level_at_valence_band_top_eV": {"+3": -0.22, "+2": 0.14, "+1": null, "0": 1.36, "-1": 2.11}, "formation_energy_with_fermi_level_in_mid_gap_eV": 0.35, "growth_for_these_energies": {"favours_the_defect": "most", "chemical_potentials_from_elements_at_0_K_eV": {"Ti": -3.62, "Ta": -3.53}, "in_equilibrium_with": ["N₂ gas at 1000 K and 1 bar", "solid Sr₅TaN₅ (structure by analogy)", "solid SrTiN₂ from the Materials Project"]}, "unpaired_electrons": {"+3": 0, "+2": 1, "+1": 0, "0": 1, "-1": 0}, "capture_of_a_carrier": {"charge_before": 0, "captures": "electron", "zero_phonon_line_eV": 2.76, "relaxation_energy_eV": 0.46, "mean_phonon_energy_meV": 53, "huang_rhys_factor": 8.6, "classical_barrier_to_nonradiative_capture_eV": 2.87, "emission_peak_if_radiative_eV": 2.3, "emission_width_at_300_K_eV": 0.42}}, "structure": {"cell": {"a": 6.014, "b": 11.276, "c": 12.593, "beta": 92.23}, "sites": [["Sr", "8f", 0.2309, 0.116, 0.4234], ["Sr", "8f", 0.2445, 0.2013, 0.8594], ["Ta", "8f", 0.2347, 0.4982, 0.3364], ["N", "4e", 0, 0.5822, 0.25], ["N", "4e", 0, 0.9999, 0.25], ["N", "8f", 0.1714, 0.3373, 0.3745], ["N", "8f", 0.2117, 0.0934, 0.0411]], "relaxed_in": "r²SCAN", "starting_structure": "a measured one from the Crystallography Open Database"}, "ground_state": {"method": "r²SCAN", "program": "our DFT code", "energy_above_hull_meV_per_atom": 0, "magnetic_order": "none"}, "notes_on_the_results": {"notes": ["Aligned by the mean electrostatic potential, HSE06's valence-band top lies 0.46 eV below r²SCAN's, and its conduction-band bottom 0.17 eV above r²SCAN's, whose gap is 2.88 eV with the supercell's settings. These values leave out spin–orbit coupling, which hardly changes the ground state's gap. Unless it is said below, a deep level stays put while those edges move, so its depth changes by that edge's shift.", "At a charge of −1, it has 4 N at 1.87 to 1.99 Å, where Ta had 4 N at 1.90 to 1.99 Å. At a charge of 0, with one unpaired electron and 46% of the atoms' spin on one N, it has 4 N at 1.86 to 1.97 Å, where Ta had 4 N at 1.90 to 1.99 Å. At a charge of +2, with one unpaired electron and 83% of the atoms' spin on two N, it has 5 N at 1.94 to 2.11 Å, where Ta had 4 N at 1.90 to 1.99 Å, and lies 0.4 Å off the site, and 2 N atoms have moved 1.8 to 2.3 Å off their sites, and two N have formed a bond of 1.33 Å. At a charge of +3, it has 5 N at 1.89 to 2.05 Å, where Ta had 4 N at 1.90 to 1.99 Å, and lies 0.6 Å off the site, and 2 N atoms have moved 1.1 to 1.4 Å off their sites, and two N have formed a bond of 1.28 Å.", "At a charge of 0 the defect can capture an electron from the conduction-band bottom, which frees 2.76 eV. The atoms then move, by 2.3 amu^½ Å in mass-weighted distance, and give 0.46 eV to phonons, so the emission peaks at 2.30 eV. Of that relaxation, 0.20 eV is the correction for the cell's size, mostly for the ions' polarisation beyond it. The motion and its forces are only those within the cell. By the forces that set off that motion, the phonons' mean energy is 53 meV, and so the Huang–Rhys factor is 8.6. That makes the band 0.37 eV wide at half its height in the cold, and 0.42 eV at 300 K. The two states' parabolas cross 2.9 eV up, which is the classical barrier to capture without light. Any error in HSE06's gap passes into these energies. Stiff modes rule the phonons' mean energy, so the Huang–Rhys factor is a lower bound. The electron is taken from its band's edge, though by this method it first traps itself in this crystal, by perhaps 0.22 eV, which would lower the zero-phonon line by as much. In our tests in GaN, this method's emission peaks were 0.15 to 0.9 eV too low.", "The closed shell at a charge of +1 came out unstable beside a stable open one, from whose structure it wasn't started. So a lower form or spin of it may have been missed, and its energy and levels aren't settled.", "These numbers aren't settled, and are only for information. The charges that came out stable are +3, +2, 0 and −1. With the Fermi level at the valence-band top, the formation energy came out at 1.79 eV at a charge of +1. Counted from the valence-band top, the runs put the level (+2/0) at 0.61 eV.", "N₂ is taken as no richer than at 1000 K and 1 bar, and all else is at 0 K. With the Fermi level less than 0.07 eV above the valence-band top, or less than 1.40 eV below the conduction-band bottom, its energy is below zero, so it would form until it had pushed the Fermi level back.", "The level (+3/+2) lies inside r²SCAN's own valence band, and would leave the gap if it moved with that edge to HSE06's. Its structure at a charge of +1 isn't described here, and may differ by bonds that are broken or made. This Ti has no valence electron left to give once the defect's charge is −1, so at +3 the further holes are on the host's atoms. Only the nearest neighbours are listed, so longer bonds may be left out. HSE06 often makes so wide a gap too narrow, by a few tenths of an eV or, in the widest, by over 2 eV, so levels may lie further from one edge or both than is given, and one just inside the true gap may be missed. The edges' error also passes into the formation energies of charged states, and of those with a shallow or localised carrier.", "The remaining notes are on the crystal's structure and ground state.", "An estimate puts this formula's other structure higher. It rests on a stored DFT result in our DFT code's r²SCAN+rVV10, shifted by a fit to the scale of our DFT code's r²SCAN. Only the shift depends on a structure that a learned potential relaxed."]}, "run_times": {"this_property": ["Our DFT code, r²SCAN single point (24 atoms, 24 k-points): 18 s on 4 vCPUs (AMD EPYC).", "Our DFT code, HSE06 single point with band energies (24 atoms, 24 k-points, bands at 6 k-points): 3.8 min on 16 vCPUs (AMD EPYC).", "Our DFT code, r²SCAN single point with band energies (24 atoms, 50 k-points, bands at 4 k-points): 10 s on 16 vCPUs (AMD EPYC).", "Our DFT code, r²SCAN DFPT Γ-point phonons, permittivity and Born charges with their ground state (24 atoms, 40 k-points, further k-points of its own for the field's response): 67 s on 16 vCPUs (AMD EPYC).", "pydefect, finite-size charge corrections, 26 runs: 2 to 5 s each on 4 vCPUs, summing to 66 s.", "Its runs, timed or not, include those on the perfect crystal, and any on an element, but not those behind its hull of competing phases."]}}